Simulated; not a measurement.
{"formula": "Ba3SnO5", "space_group": "I4/mcm", "property": "shifts of the vibrations at Γ with pressure", "method": {"name": "harmonic modes at Γ, from force constants by perturbation theory in r²SCAN, in cells with 2% less and more volume, with the shape and atoms relaxed", "program": "The DFT code, with our own scripts for the modes and their slopes", "known_error": "In our tests on 14 insulators without moments, half of 62 measured slopes, all under 10 cm⁻¹ per GPa, were met within 0.4, and nine in ten within 1.1."}, "notes": ["A Grüneisen parameter is −d ln ν/d ln V, and a slope is that times the frequency over the bulk modulus, both at zero pressure and 0 K.", "A line whose frequency is imaginary or zero is given no shift.", "Under 50 cm⁻¹ neither a Grüneisen parameter nor a slope counts as a value, since a small error in the forces can change them much.", "In our tests, two codes' Grüneisen parameters differed by up to 0.15 for lines above 170 cm⁻¹, and mostly by up to 0.4 for those from 90 to 150, and none under 90 was compared. For a line near 90 cm⁻¹ that pressure softens fast, they were −5.9 and −4.4.", "Polar modes are taken at their transverse frequencies.", "A negative frequency is an imaginary one.", "Wavevectors q are in the reciprocal axes of the conventional cell.", "The values leave out spin–orbit coupling.", "The remaining notes are on the crystal's structure and ground state.", "The gap of an oxide of Zn, Cd, In or tetravalent Sn in r²SCAN is often half the real one."], "caution": "Some of these results are doubtful; see the notes after them.", "values": {"highest_mode_slope_cm-1_per_GPa": null, "highest_mode_gruneisen_parameter": null, "least_gruneisen_parameter_of_modes_from_50_cm-1": null, "modes": [{"frequency_cm-1": -100, "symmetry": "A2u", "allowed_in": "infrared", "gruneisen_parameter": null, "slope_cm-1_per_GPa": null, "kinetic_energy_and_motion": "Ba 51%, O 46%"}, {"frequency_cm-1": -43, "symmetry": "A2g", "allowed_in": "neither Raman nor infrared", "gruneisen_parameter": null, "slope_cm-1_per_GPa": null, "kinetic_energy_and_motion": "Ba 79%, O 21%"}, {"frequency_cm-1": 48, "symmetry": "B1g", "allowed_in": "Raman", "gruneisen_parameter": null, "slope_cm-1_per_GPa": null, "kinetic_energy_and_motion": "Ba 100%"}, {"frequency_cm-1": 53, "symmetry": "Eu", "allowed_in": "infrared", "gruneisen_parameter": null, "slope_cm-1_per_GPa": null, "kinetic_energy_and_motion": "O 67%, Ba 32%; turns SnO₄ groups"}, {"frequency_cm-1": 62, "symmetry": "Eg", "allowed_in": "Raman", "gruneisen_parameter": null, "slope_cm-1_per_GPa": null, "kinetic_energy_and_motion": "Ba 76%, Sn 22%"}, {"frequency_cm-1": 73, "symmetry": "Eg", "allowed_in": "Raman", "gruneisen_parameter": null, "slope_cm-1_per_GPa": null, "kinetic_energy_and_motion": "Ba 72%, Sn 22%"}, {"frequency_cm-1": 73, "symmetry": "A1u", "allowed_in": "neither Raman nor infrared", "gruneisen_parameter": null, "slope_cm-1_per_GPa": null, "kinetic_energy_and_motion": "O 100%"}, {"frequency_cm-1": 81, "symmetry": "A2g", "allowed_in": "neither Raman nor infrared", "gruneisen_parameter": null, "slope_cm-1_per_GPa": null, "kinetic_energy_and_motion": "Ba 52%, O 48%"}, {"frequency_cm-1": 84, "symmetry": "Eu", "allowed_in": "infrared", "gruneisen_parameter": null, "slope_cm-1_per_GPa": null, "kinetic_energy_and_motion": "Ba 64%, O 30%"}, {"frequency_cm-1": 88, "symmetry": "B2u", "allowed_in": "neither Raman nor infrared", "gruneisen_parameter": null, "slope_cm-1_per_GPa": null, "kinetic_energy_and_motion": "O 100%; turns SnO₄ groups"}, {"frequency_cm-1": 100, "symmetry": "B1u", "allowed_in": "neither Raman nor infrared", "gruneisen_parameter": null, "slope_cm-1_per_GPa": null, "kinetic_energy_and_motion": "Ba 99%"}, {"frequency_cm-1": 101, "symmetry": "Eu", "allowed_in": "infrared", "gruneisen_parameter": null, "slope_cm-1_per_GPa": null, "kinetic_energy_and_motion": "Ba 51%, O 31%, Sn 19%"}, {"frequency_cm-1": 106, "symmetry": "A1g", "allowed_in": "Raman", "gruneisen_parameter": null, "slope_cm-1_per_GPa": null, "kinetic_energy_and_motion": "Ba 99%"}, {"frequency_cm-1": 110, "symmetry": "B2g", "allowed_in": "Raman", "gruneisen_parameter": null, "slope_cm-1_per_GPa": null, "kinetic_energy_and_motion": "Ba 50%, Sn 40%"}, {"frequency_cm-1": 126, "symmetry": "Eg", "allowed_in": "Raman", "gruneisen_parameter": null, "slope_cm-1_per_GPa": null, "kinetic_energy_and_motion": "O 42%, Ba 38%, Sn 20%"}, {"frequency_cm-1": 128, "symmetry": "Eu", "allowed_in": "infrared", "gruneisen_parameter": null, "slope_cm-1_per_GPa": null, "kinetic_energy_and_motion": "Ba 78%, O 18%"}, {"frequency_cm-1": 140, "symmetry": "A2u", "allowed_in": "infrared", "gruneisen_parameter": null, "slope_cm-1_per_GPa": null, "kinetic_energy_and_motion": "O 49%, Sn 28%, Ba 23%; shifts SnO₄ groups"}, {"frequency_cm-1": 143, "symmetry": "Eg", "allowed_in": "Raman", "gruneisen_parameter": null, "slope_cm-1_per_GPa": null, "kinetic_energy_and_motion": "O 86%; turns SnO₄ groups"}, {"frequency_cm-1": 159, "symmetry": "A2u", "allowed_in": "infrared", "gruneisen_parameter": null, "slope_cm-1_per_GPa": null, "kinetic_energy_and_motion": "O 50%, Ba 46%"}, {"frequency_cm-1": 180, "symmetry": "B2g", "allowed_in": "Raman", "gruneisen_parameter": null, "slope_cm-1_per_GPa": null, "kinetic_energy_and_motion": "Ba 46%, Sn 31%, O 23%"}, {"frequency_cm-1": 180, "symmetry": "A2g", "allowed_in": "neither Raman nor infrared", "gruneisen_parameter": null, "slope_cm-1_per_GPa": null, "kinetic_energy_and_motion": "Ba 69%, O 31%"}, {"frequency_cm-1": 185, "symmetry": "B1g", "allowed_in": "Raman", "gruneisen_parameter": null, "slope_cm-1_per_GPa": null, "kinetic_energy_and_motion": "O 100%; bends SnO₄ groups"}, {"frequency_cm-1": 204, "symmetry": "B1u", "allowed_in": "neither Raman nor infrared", "gruneisen_parameter": null, "slope_cm-1_per_GPa": null, "kinetic_energy_and_motion": "O 99%; bends SnO₄ groups"}, {"frequency_cm-1": 206, "symmetry": "Eu", "allowed_in": "infrared", "gruneisen_parameter": null, "slope_cm-1_per_GPa": null, "kinetic_energy_and_motion": "O 62%, Sn 35%"}, {"frequency_cm-1": 236, "symmetry": "Eu", "allowed_in": "infrared", "gruneisen_parameter": null, "slope_cm-1_per_GPa": null, "kinetic_energy_and_motion": "O 93%"}, {"frequency_cm-1": 246, "symmetry": "A2u", "allowed_in": "infrared", "gruneisen_parameter": null, "slope_cm-1_per_GPa": null, "kinetic_energy_and_motion": "O 55%, Sn 33%; bends SnO₄ groups"}, {"frequency_cm-1": 272, "symmetry": "Eg", "allowed_in": "Raman", "gruneisen_parameter": null, "slope_cm-1_per_GPa": null, "kinetic_energy_and_motion": "O 74%, Sn 17%; bends SnO₄ groups"}, {"frequency_cm-1": 296, "symmetry": "B2g", "allowed_in": "Raman", "gruneisen_parameter": null, "slope_cm-1_per_GPa": null, "kinetic_energy_and_motion": "O 79%, Sn 18%; bends SnO₄ groups"}, {"frequency_cm-1": 299, "symmetry": "A1u", "allowed_in": "neither Raman nor infrared", "gruneisen_parameter": null, "slope_cm-1_per_GPa": null, "kinetic_energy_and_motion": "O 100%; bends SnO₄ groups"}, {"frequency_cm-1": 305, "symmetry": "A1g", "allowed_in": "Raman", "gruneisen_parameter": null, "slope_cm-1_per_GPa": null, "kinetic_energy_and_motion": "O 100%; bends SnO₄ groups"}, {"frequency_cm-1": 337, "symmetry": "Eu", "allowed_in": "infrared", "gruneisen_parameter": null, "slope_cm-1_per_GPa": null, "kinetic_energy_and_motion": "O 96%"}, {"frequency_cm-1": 643, "symmetry": "Eg", "allowed_in": "Raman", "gruneisen_parameter": null, "slope_cm-1_per_GPa": null, "kinetic_energy_and_motion": "O 88%; stretches Sn–O antisymmetrically"}, {"frequency_cm-1": 659, "symmetry": "Eu", "allowed_in": "infrared", "gruneisen_parameter": null, "slope_cm-1_per_GPa": null, "kinetic_energy_and_motion": "O 91%; stretches Sn–O antisymmetrically"}, {"frequency_cm-1": 660, "symmetry": "A2u", "allowed_in": "infrared", "gruneisen_parameter": null, "slope_cm-1_per_GPa": null, "kinetic_energy_and_motion": "O 87%; stretches Sn–O antisymmetrically"}, {"frequency_cm-1": 665, "symmetry": "B2g", "allowed_in": "Raman", "gruneisen_parameter": null, "slope_cm-1_per_GPa": null, "kinetic_energy_and_motion": "O 88%; stretches Sn–O antisymmetrically"}, {"frequency_cm-1": 699, "symmetry": "A1g", "allowed_in": "Raman", "gruneisen_parameter": null, "slope_cm-1_per_GPa": null, "kinetic_energy_and_motion": "O 100%; stretches Sn–O symmetrically"}, {"frequency_cm-1": 700, "symmetry": "B1u", "allowed_in": "neither Raman nor infrared", "gruneisen_parameter": null, "slope_cm-1_per_GPa": null, "kinetic_energy_and_motion": "O 100%; stretches Sn–O symmetrically"}], "bulk_modulus_GPa": 67, "percent_change_of_axes_for_1_percent_of_volume": {"a": 0.41, "c": 0.18}}, "structure": {"cell": {"a": 7.317, "c": 12.409}, "sites": [["Ba", "4a", 0, 0, 0.25], ["Ba", "8h", 0.1812, 0.6812, 0], ["Sn", "4b", 0, 0.5, 0.25], ["O", "4c", 0, 0, 0], ["O", "16l", 0.1474, 0.6474, 0.3481]], "relaxed_in": "r²SCAN", "starting_structure": "a calculated one from the Alexandria database"}, "ground_state": {"method": "r²SCAN", "program": "dft", "energy_above_hull_meV_per_atom": 111, "magnetic_order": "none"}, "notes_on_the_results": {"notes": ["An imaginary frequency means that in r²SCAN the crystal would distort along that vibration. Moving the atoms along the vibration at 100i cm⁻¹ would lower the space group to I4cm.", "No shift counts as a value, since the structure is unstable as calculated.", "Its harmonic spectrum, by frozen waves, has a mode of 124i cm⁻¹ at the zone-boundary point q = (0, 0, 1), so the crystal may distort at 0 K, and all of this is for the undistorted structure."]}, "run_times": {"this_property": ["r²SCAN relaxation in a fixed cell, 5 runs (18 atoms, 5×5×5 k-mesh): from 8 s (2 steps) to 12 s (3 steps) on 16 vCPUs (AMD EPYC), summing to 49 s.", "r²SCAN DFPT Γ-point phonons with their ground state, 3 runs (18 atoms, 75 k-points): 31 s to 1.9 min each on 16 vCPUs, summing to 3.5 min.", "Together these used 69 vCPU-minutes."]}}